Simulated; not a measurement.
{"subject": "2H-MoSe₂ with As on 6.25% of the Se sites (2.0×10²¹ cm⁻³)", "series": ["Dopants on 6.25% of the Se sites of 2H-MoSe₂ (2.0×10²¹ cm⁻³)", "As on Se in 2H-MoSe₂"], "host": {"name": "2H-MoSe₂", "space_group": "P6_3/mmc", "conventional_vectors_ang": {"a": [3.305, 0.0, 0.0], "b": [-1.653, 2.863, 0.0], "c": [0.0, 0.0, 13.093]}, "about": "Its lattice was relaxed beforehand in our DFT code, with r²SCAN+rVV10. It's the bulk layered crystal, and not a monolayer. Where the cell has several layers, only one holds a dopant.", "conduction_edge_at": "0.54 of the way from Γ to K", "valence_edge_at": "Γ"}, "cell": {"about": "One neutral dopant in a periodic cell with the undoped lattice, so the dopants form an ordered array, all of them substitutional, with no pairs, clusters or compensating defects. It doesn't show whether so much can be dissolved, or how much of it would be active in a real sample. In particular, one neutral dopant can't form a negative DX centre by taking another's electron.", "formula": "Mo8Se15As", "nearest_dopants_apart_ang": 6.6, "vectors_ang": [[3.305, -5.725, 0.0], [-6.611, 0.0, 0.0], [0.0, 0.0, -13.093]]}, "structure": {"method": "r²SCAN+rVV10 in VASP 6.6.1 (our patched build), on a k-mesh of 4×4×4, shifted off Γ, with our own optimiser. PBEsol first relaxed 6 starts with no symmetry in a cell of 72 atoms: the dopant on its site, with its neighbours moved out or in, with a bond broken in either of two ways, and shaken. r²SCAN+rVV10 then relaxed the lowest few there, each with the symmetry that it nearly had, and the best once more with no symmetry and a bond stretched. The lowest, and up to three others that might be lower at this concentration, were then relaxed in this cell. A form with less symmetry is taken only if it's lower by about 0.03 eV. In r²SCAN+rVV10, a dopant whose valence differs from the replaced atom's began with a moment, and unless one is given lost it, or was lower without it. A hybrid's own relaxation, which wasn't run, might trap a carrier that this leaves free. On a k-mesh of 6×6×6, shifted off Γ, the best form's forces were large, so it was relaxed again there.", "site": "Se site, beside 3 Mo", "point_group": "3m", "keeps_the_site's_symmetry": true, "dopant's_move_ang": 0.05, "bonds_ang": ["Mo 2.520", "Mo 2.520", "Mo 2.520"], "the_replaced_atom's_bonds_ang": ["Mo 2.530", "Mo 2.530", "Mo 2.530"], "atoms_near_the_dopant_ang": ["As 0.000 0.000 0.000", "Mo 1.648 -0.952 1.651", "Mo -1.648 -0.952 1.651", "Mo 0.000 1.904 1.651", "Se -3.305 -0.003 -0.002", "Se 1.656 -2.861 -0.002", "Se -1.656 -2.861 -0.002"]}, "lattice_strain": {"method": "r²SCAN+rVV10 in VASP 6.6.1 (our patched build): the doped cell's stress, less the undoped cell's and corrected for the plane waves' cutoff and the forces left on its atoms, over the host's stiffness. This is the strain that would free the cell, to first order, averaged over the dopant's orientations. It includes the free carriers' own effect. The bands below are at the undoped lattice, and the gap's further change is the undoped host's under this strain, in r²SCAN+rVV10.", "known_error": "Against measured lattices, for 17 dopants in Si, Ge, diamond, GaAs, GaSb and two oxides, the median error in the strain over the dopants' density was 0.25 Å³, or 9%, with every sign right, which passed our check. In those oxides, Nb's in SrTiO₃ was 1% too large, and Sn's in In₂O₃ 37% too small. It has no layered host. ", "mean_linear_strain_percent": -0.306, "by_axis_percent": {"across c": 0.298, "along c": -1.514}, "linear_strain_over_the_dopants'_density_ang3": -1.52, "gap's_further_change_eV": -0.081}, "bands": {"method": "Each method is a self-consistent run in VASP 6.6.1 (our patched build) on the structure above, with a Gaussian smearing of 0.08 eV and no spin–orbit coupling. Our own script unfolds its orbitals by projecting them on the host's Bloch states. A doped cell's band edge is where most of the weight of the host's edge state has gone, so the dopant's own states may lie in the gap beyond it. Where the dopant splits degenerate states, an edge or valley is the mean of those that fold onto one k-point of the cell. Changes are from the same cell with no dopant, and an edge's own shift is against the mean potential at the cores of the host's atoms beyond the dopant's neighbours. A share on an atom is that of the weight within all the atoms' spheres. Carriers count as free where over half of their orbital (or 35%, if that gives a whole number of them) lies on the host's few states nearest the edge, or nearly all on its nearest dozen, and the edge itself holds some. Two filled orbitals that share one such state evenly count as one. The plane waves reach 330 eV, with the PAW files As_GW, Mo_sv and Se_GW. The undoped host's Fermi surface for that many carriers comes from fine k-meshes of its primitive cell, in the same method, at 0 K, and gives the rigid bands' values. The unfolded band's shift and slope at 4 pairs of k-points then give the values with the dopant, and those with the same carriers in a uniform background in its place. Those points lie away from the array's Bragg planes, on HSE06's surface for the nearest of 0.5, 1, 2 or 3 carriers in the cell. An ordered array also slows an orbital just by mixing in the host's states that it folds nearby, as a random alloy wouldn't. So the slope is divided by that which the same mixture of up to 14 of the nearest would have in the rigid bands. The Fermi level and the edges keep the array's repulsion between those states, except among nearly level ones, whose mean is taken. The optical mass is ne²/ε₀ωp², with ωp unscreened, so a measured plasma edge lies lower by about √ε∞. It has no enhancement by phonons. None of these functionals has the carriers' dynamical screening, which narrows a real doped crystal's gap, and only the hybrid has part of their exchange.", "known_error": "The masses missed our check against measured plasma energies: for 10 pairs of host and dopant, HSE06's median error was 32%, and the meta-GGAs' 19 to 34%. In HSE06, Mo in In₂O₃ got no mass, and counts as a miss. P in Ge was within 1%, Sn in In₂O₃ about 10% too light, C in GaAs 45% too heavy, and Nb in SrTiO₃ 65% too light. Two labs' masses for Al in ZnO themselves differ by a factor of 1.8. The rise of the absorption edge, or of the Fermi level over the valence edge, missed our check: for 10 donors in oxides and GaN, HSE06's was always above the measured one, by a median of 0.24 eV, or 82%, and the meta-GGAs' by 0.23 to 0.29 eV. It had the right order in 39 of the 41 pairs of one lab's samples that differ by over 0.05 eV. The gap's narrowing by carriers missed our check: for Si in β-Ga₂O₃ and Zn in GaAs, HSE06 gave only about 12% of that inferred from measurements, and the meta-GGAs about 5%. In our tests on F in ZnO and Al in Si, a cutoff of 620 eV with finer grids moved the meta-GGAs' change of gap, Fermi level and mass by at most 1%. For Al in 54 atoms of Si, a finer k-mesh moved HSE06's by 3%, 1% and under 1%. The array's shape matters. For 147 dopants in two shapes of cell, scaled to one concentration, r²SCAN's change of gap differed by a median of 0.012 eV (28% of it), and for one in ten by over 0.04 eV, or more than its own size. Between two shapes of cell, for 120 donors and acceptors in r²SCAN, the dopant's effect on the Fermi level differed by a median of 0.006 eV (2% of its depth), and for one in ten by over 0.04 eV (9%). Its effect on the mass differed by under 4% of the mass for nine in ten. ", "HSE06, a screened hybrid": {"k_mesh": "3×3×3, through Γ", "spin": "It was run without spin.", "outcome": "Each dopant gives 1 free hole to the host's valence band, or 2.0×10²¹ cm⁻³.", "undoped_gap_eV": 1.388, "gap_change_eV": -0.316, "conduction_edge": {"shift_eV": 0.068, "weight_kept_percent": 97, "on_the_dopant_percent": 0.6, "split_between": [{"shift_eV": 0.059, "weight_percent": 88}, {"shift_eV": 0.142, "weight_percent": 8}]}, "valence_edge": {"shift_eV": 0.385, "weight_kept_percent": 77, "on_the_dopant_percent": 12.0, "split_between": [{"shift_eV": -0.553, "weight_percent": 20}, {"shift_eV": 0.385, "weight_percent": 77}]}, "next_valleys": [{"band": "conduction", "at": "0.25 of the way from K to H", "from_the_edge_when_undoped_eV": 0.171, "change_eV": -0.004}, {"band": "valence", "at": "K", "from_the_edge_when_undoped_eV": 0.274, "change_eV": 0.253}], "free_holes": {"with_the_dopant": {"optical_mass_in_electron_masses": 0.968, "unscreened_plasma_energy_eV": 1.7}, "undoped_in_a_uniform_background": {"gap_change_eV": -0.051, "fermi_level_below_the_valence_edge_eV": 0.482, "optical_mass_in_electron_masses": 0.935, "unscreened_plasma_energy_eV": 1.72}, "undoped_with_rigid_bands": {"fermi_level_below_the_valence_edge_eV": 0.461, "optical_mass_in_electron_masses": 0.967, "optical_mass_by_axis": {"across c": 0.814, "along c": 1.55}, "unscreened_plasma_energy_eV": 1.7, "states_at_the_fermi_level_per_eV_cm3": 1.3e+22}}, "band_at_the_fermi_surface": {"slope_over_the_undoped_band's": 1.0, "at_each_pair_of_k_points": [1.06, 1.04, 0.97, 0.98], "with_only_the_seven_nearest_put_down_to_the_array": 0.99, "with_the_array's_own_slowing": 0.71, "weight_kept_percent": 83, "on_the_dopant_percent": 3.1, "mostly_in_its_shell": "p", "on_the_replaced_atom_when_undoped_percent": 1.7}, "notes": ["It's given no Fermi level with the dopant, since in such layered cells the sampled k-points often disagree with the cell's own k-mesh. Its mass rests on the same points, and so is uncertain."]}, "r²SCAN, a meta-GGA": {"k_mesh": "6×6×6, shifted off Γ", "spin": "It was started with a moment, and lost it.", "outcome": "Each dopant gives 1 free hole to the host's valence band, or 2.0×10²¹ cm⁻³.", "undoped_gap_eV": 0.998, "gap_change_eV": -0.209, "conduction_edge": {"shift_eV": 0.061, "weight_kept_percent": 95, "on_the_dopant_percent": 0.6}, "valence_edge": {"shift_eV": 0.27, "weight_kept_percent": 80, "on_the_dopant_percent": 10.0, "split_between": [{"shift_eV": -0.501, "weight_percent": 17}, {"shift_eV": 0.27, "weight_percent": 80}]}, "next_valleys": [{"band": "conduction", "at": "0.25 of the way from K to H", "from_the_edge_when_undoped_eV": 0.179, "change_eV": 0.007}, {"band": "valence", "at": "K", "from_the_edge_when_undoped_eV": 0.323, "change_eV": 0.17}], "free_holes": {"with_the_dopant": {"optical_mass_in_electron_masses": 1.15, "unscreened_plasma_energy_eV": 1.55}, "undoped_in_a_uniform_background": {"gap_change_eV": 0.016, "fermi_level_below_the_valence_edge_eV": 0.464, "optical_mass_in_electron_masses": 1.07, "unscreened_plasma_energy_eV": 1.61}, "undoped_with_rigid_bands": {"fermi_level_below_the_valence_edge_eV": 0.466, "optical_mass_in_electron_masses": 1.04, "optical_mass_by_axis": {"across c": 0.903, "along c": 1.51}, "unscreened_plasma_energy_eV": 1.63, "states_at_the_fermi_level_per_eV_cm3": 1.3e+22}, "rigid_bands'_change_with_spin_orbit_coupling": {"fermi_level's_depth_eV": -0.015, "optical_mass_percent": 5}}, "band_at_the_fermi_surface": {"slope_over_the_undoped_band's": 0.91, "at_each_pair_of_k_points": [0.91, 0.89, 0.89, 0.92], "with_only_the_seven_nearest_put_down_to_the_array": 0.89, "with_the_array's_own_slowing": 0.64, "weight_kept_percent": 81, "on_the_dopant_percent": 3.6, "mostly_in_its_shell": "p", "on_the_replaced_atom_when_undoped_percent": 1.6}, "notes": ["It's given no Fermi level with the dopant, since the sampled k-points put it 0.64 eV into the band, but the cell's own k-mesh 0.48 eV."]}, "TASK, a meta-GGA made for band gaps": {"k_mesh": "6×6×6, shifted off Γ", "spin": "It was started with a moment, and lost it.", "outcome": "Each dopant gives 1 free hole to the host's valence band, or 2.0×10²¹ cm⁻³.", "undoped_gap_eV": 1.223, "gap_change_eV": -0.238, "conduction_edge": {"shift_eV": 0.054, "weight_kept_percent": 93, "on_the_dopant_percent": 0.5}, "valence_edge": {"shift_eV": 0.292, "weight_kept_percent": 80, "on_the_dopant_percent": 11.0, "split_between": [{"shift_eV": -0.53, "weight_percent": 17}, {"shift_eV": 0.292, "weight_percent": 80}]}, "next_valleys": [{"band": "conduction", "at": "0.25 of the way from K to H", "from_the_edge_when_undoped_eV": 0.032, "change_eV": 0.016}, {"band": "valence", "at": "K", "from_the_edge_when_undoped_eV": 0.33, "change_eV": 0.188}], "free_holes": {"with_the_dopant": {"optical_mass_in_electron_masses": 1.06, "unscreened_plasma_energy_eV": 1.62}, "undoped_in_a_uniform_background": {"gap_change_eV": 0.012, "fermi_level_below_the_valence_edge_eV": 0.479, "optical_mass_in_electron_masses": 1.03, "unscreened_plasma_energy_eV": 1.65}, "undoped_with_rigid_bands": {"fermi_level_below_the_valence_edge_eV": 0.478, "optical_mass_in_electron_masses": 1.01, "optical_mass_by_axis": {"across c": 0.855, "along c": 1.58}, "unscreened_plasma_energy_eV": 1.66, "states_at_the_fermi_level_per_eV_cm3": 1.4e+22}}, "band_at_the_fermi_surface": {"slope_over_the_undoped_band's": 0.95, "at_each_pair_of_k_points": [0.93, 1.0, 0.93, 0.95], "with_only_the_seven_nearest_put_down_to_the_array": 0.94, "with_the_array's_own_slowing": 0.67, "weight_kept_percent": 83, "on_the_dopant_percent": 3.3, "mostly_in_its_shell": "p", "on_the_replaced_atom_when_undoped_percent": 1.5}, "notes": ["It's given no Fermi level with the dopant, since the sampled k-points put it 0.66 eV into the band, but the cell's own k-mesh 0.50 eV."]}, "LAK, a meta-GGA made for gaps and bonding": {"k_mesh": "6×6×6, shifted off Γ", "spin": "It was started with a moment, and lost it.", "outcome": "Each dopant gives 1 free hole to the host's valence band, or 2.0×10²¹ cm⁻³.", "undoped_gap_eV": 1.062, "gap_change_eV": -0.219, "conduction_edge": {"shift_eV": 0.064, "weight_kept_percent": 95, "on_the_dopant_percent": 0.6}, "valence_edge": {"shift_eV": 0.283, "weight_kept_percent": 80, "on_the_dopant_percent": 10.0, "split_between": [{"shift_eV": -0.522, "weight_percent": 16}, {"shift_eV": 0.283, "weight_percent": 80}]}, "next_valleys": [{"band": "conduction", "at": "0.25 of the way from K to H", "from_the_edge_when_undoped_eV": 0.172, "change_eV": 0.012}, {"band": "valence", "at": "K", "from_the_edge_when_undoped_eV": 0.315, "change_eV": 0.181}], "free_holes": {"with_the_dopant": {"optical_mass_in_electron_masses": 1.12, "unscreened_plasma_energy_eV": 1.58}, "undoped_in_a_uniform_background": {"gap_change_eV": 0.002, "fermi_level_below_the_valence_edge_eV": 0.471, "optical_mass_in_electron_masses": 1.07, "unscreened_plasma_energy_eV": 1.62}, "undoped_with_rigid_bands": {"fermi_level_below_the_valence_edge_eV": 0.464, "optical_mass_in_electron_masses": 1.05, "optical_mass_by_axis": {"across c": 0.9, "along c": 1.55}, "unscreened_plasma_energy_eV": 1.63, "states_at_the_fermi_level_per_eV_cm3": 1.3e+22}}, "band_at_the_fermi_surface": {"slope_over_the_undoped_band's": 0.93, "at_each_pair_of_k_points": [0.93, 0.97, 0.91, 0.94], "with_only_the_seven_nearest_put_down_to_the_array": 0.92, "with_the_array's_own_slowing": 0.67, "weight_kept_percent": 80, "on_the_dopant_percent": 3.5, "mostly_in_its_shell": "p", "on_the_replaced_atom_when_undoped_percent": 1.6}, "notes": ["It's given no Fermi level with the dopant, since the sampled k-points put it 0.63 eV into the band, but the cell's own k-mesh 0.49 eV."]}, "agreement": "The methods agree on the number of free carriers. At the undoped lattice the gap narrows in HSE06, r²SCAN, TASK and LAK. Against the rigid bands', the optical mass changes by no more than 8% in HSE06, TASK and LAK, and rises in r²SCAN. That difference may be due to the correction for the array, rather than to the functionals."}, "run_times": ["PBEsol relaxation of a doped cell in VASP, 6 runs (72 atoms): 628 to 2,112 s each on 8 vCPUs (AMD EPYC, Intel Xeon).", "r²SCAN+rVV10 relaxation of a doped cell in VASP, 3 runs (24 to 72 atoms): 645 to 2,495 s each on 32 vCPUs (AMD EPYC, Intel Xeon).", "r²SCAN+rVV10 relaxation of a doped cell in VASP (24 atoms): 475 s on 8 vCPUs (Intel Xeon).", "r²SCAN bands of the doped cell in VASP (24 atoms): 296 s on 16 vCPUs (AMD EPYC).", "r²SCAN+rVV10 relaxation of a doped cell in VASP (24 atoms): 176 s on 16 vCPUs (Intel Xeon).", "r²SCAN+rVV10 stress of the doped cell in VASP, 2 runs (24 atoms): 900 to 1,306 s each on 16 vCPUs (AMD EPYC, Intel Xeon).", "r²SCAN+rVV10 stress of the undoped cell in VASP (24 atoms): 398 s on 16 vCPUs (Intel Xeon).", "r²SCAN bands of the doped cell in VASP (24 atoms): 380 s on 32 vCPUs (Intel Xeon).", "r²SCAN bands of the undoped cell in VASP (24 atoms): 236 s on 16 vCPUs (Intel Xeon).", "r²SCAN bands of the undoped cell with carriers in a uniform background in VASP (24 atoms): 290 s on 16 vCPUs (AMD EPYC).", "TASK bands of the doped cell in VASP (24 atoms): 493 s on 32 vCPUs (AMD EPYC).", "TASK bands of the undoped cell in VASP (24 atoms): 282 s on 16 vCPUs (AMD EPYC).", "TASK bands of the undoped cell with carriers in a uniform background in VASP (24 atoms): 294 s on 16 vCPUs (AMD EPYC).", "LAK bands of the doped cell in VASP (24 atoms): 389 s on 32 vCPUs (AMD EPYC).", "LAK bands of the undoped cell in VASP (24 atoms): 265 s on 16 vCPUs (AMD EPYC).", "LAK bands of the undoped cell with carriers in a uniform background in VASP (24 atoms): 400 s on 16 vCPUs (AMD EPYC).", "HSE06 bands of the doped cell in VASP (24 atoms): 2,953 s on 32 vCPUs (AMD EPYC).", "HSE06 bands of the undoped cell in VASP (24 atoms): 3,048 s on 32 vCPUs (AMD EPYC).", "HSE06 bands of the undoped cell with carriers in a uniform background in VASP (24 atoms): 2,739 s on 32 vCPUs (AMD EPYC)."]}